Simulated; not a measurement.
{"series": "Ions by the loss of H from ethyl halides, in the gas", "what_changes": "the halogen", "about": "These values are gathered from the members' own records, and the series may have further members that aren't given here. A pair of members is compared in the methods that have both. The methods disagree on it if two put it in opposite orders, each by more than any stated margin, and it's otherwise too close to tell if one is within that margin. Signs are counted likewise. A percentage is null where the mean size is within the margin. Agreement between methods doesn't show that they're right.", "quantities": [{"quantity": "the threshold at 0 K of dissociative attachment, with the electron on what is lost, in eV", "methods_and_checks": ["A threshold is the least energy that an electron has to bring for the parts at rest, with no barrier or resonance calculated, and a negative one means that the step gives out energy. Single points in PySCF, in a triple-zeta basis with diffuse functions (quadruple zeta for CCSD(T)), on ωB97X-D3(BJ) structures, with a shared spin–orbit shift and, unless the value is vertical, zero-point energy. A member may never have been made. Each ion has the lowest form that any start reached. Other isomers weren't searched for, and may lie lower. Thresholds of attachment aren't checked against measurements."], "members": [{"member": "e⁻ + C2H5F → CH2FCH2 + H⁻", "ωB97M-V": 3.59, "PBE0-D3(BJ)": 3.62, "r²SCAN-D4": 3.45, "B2GP-PLYP-D3(BJ)": 3.76, "CCSD(T)": 3.64}, {"member": "e⁻ + C2H5F → CH3CHF + H⁻", "ωB97M-V": 3.41, "PBE0-D3(BJ)": 3.42, "r²SCAN-D4": 3.27, "B2GP-PLYP-D3(BJ)": 3.6, "CCSD(T)": 3.49}, {"member": "e⁻ + C2H5Cl → CH2ClCH2 + H⁻", "ωB97M-V": 3.53, "PBE0-D3(BJ)": 3.56, "r²SCAN-D4": 3.38, "B2GP-PLYP-D3(BJ)": 3.7, "CCSD(T)": 3.58}, {"member": "e⁻ + C2H5Cl → CH3CHCl + H⁻", "ωB97M-V": 3.34, "PBE0-D3(BJ)": 3.34, "r²SCAN-D4": 3.18, "B2GP-PLYP-D3(BJ)": 3.52, "CCSD(T)": 3.4}, {"member": "e⁻ + C2H5Br → CH2BrCH2 + H⁻", "ωB97M-V": 3.45, "PBE0-D3(BJ)": 3.47, "r²SCAN-D4": 3.29, "B2GP-PLYP-D3(BJ)": 3.62, "CCSD(T)": 3.5}, {"member": "e⁻ + C2H5Br → CH3CHBr + H⁻", "ωB97M-V": 3.4, "PBE0-D3(BJ)": 3.41, "r²SCAN-D4": 3.24, "B2GP-PLYP-D3(BJ)": 3.58, "CCSD(T)": 3.46}, {"member": "e⁻ + C2H5I → CH2ICH2 + H⁻", "ωB97M-V": 3.31, "PBE0-D3(BJ)": 3.33, "r²SCAN-D4": 3.13, "B2GP-PLYP-D3(BJ)": 3.49, "CCSD(T)": 3.36}, {"member": "e⁻ + C2H5I → CH3CHI + H⁻", "ωB97M-V": 3.41, "PBE0-D3(BJ)": 3.42, "r²SCAN-D4": 3.25, "B2GP-PLYP-D3(BJ)": 3.59, "CCSD(T)": 3.45}], "agreement": {"margin": 0.05, "all methods": {"on_each_member's_sign": {"agree": 8, "disagree": 0}, "on_each_pair's_order": {"agree": 20, "disagree": 0, "too_close_to_tell": 8}}, "PBE0-D3(BJ) against ωB97M-V": {"on_each_member's_sign": {"agree": 8, "disagree": 0}, "on_each_pair's_order": {"agree": 21, "disagree": 0, "too_close_to_tell": 7}, "mean_difference": 0.0163, "mean_absolute_difference_as_percent_of_the_mean_size": 0.5, "mean_absolute_difference_in_changes_between_members_as_percent_of_their_mean_size": 11.4}, "r²SCAN-D4 against ωB97M-V": {"on_each_member's_sign": {"agree": 8, "disagree": 0}, "on_each_pair's_order": {"agree": 21, "disagree": 0, "too_close_to_tell": 7}, "mean_difference": -0.156, "mean_absolute_difference_as_percent_of_the_mean_size": 4.6, "mean_absolute_difference_in_changes_between_members_as_percent_of_their_mean_size": 13.4}, "B2GP-PLYP-D3(BJ) against ωB97M-V": {"on_each_member's_sign": {"agree": 8, "disagree": 0}, "on_each_pair's_order": {"agree": 21, "disagree": 0, "too_close_to_tell": 7}, "mean_difference": 0.178, "mean_absolute_difference_as_percent_of_the_mean_size": 5.2, "mean_absolute_difference_in_changes_between_members_as_percent_of_their_mean_size": 7.2}, "CCSD(T) against ωB97M-V": {"on_each_member's_sign": {"agree": 8, "disagree": 0}, "on_each_pair's_order": {"agree": 20, "disagree": 0, "too_close_to_tell": 8}, "mean_difference": 0.055, "mean_absolute_difference_as_percent_of_the_mean_size": 1.6, "mean_absolute_difference_in_changes_between_members_as_percent_of_their_mean_size": 11.8}}}, {"quantity": "the threshold at 0 K of dissociative ionisation, in eV", "methods_and_checks": ["A threshold is the least energy that an electron has to bring for the parts at rest, with no barrier or resonance calculated, and a negative one means that the step gives out energy. Single points in PySCF, in a triple-zeta basis with diffuse functions (quadruple zeta for CCSD(T)), on ωB97X-D3(BJ) structures, with a shared spin–orbit shift and, unless the value is vertical, zero-point energy. A member may never have been made. Each ion has the lowest form that any start reached. Other isomers weren't searched for, and may lie lower. The check that follows covers only the members that are marked as within it. On 16 measured thresholds of dissociative ionisation (of halomethanes, three hydrides and three carbonyls), ωB97M-V is off by a mean of 0.25 eV (2.1%), which passes the limit of 3% that was set beforehand, as do its trends."], "members": [{"member": "e⁻ + C2H5F → CH2FCH2⁺ (rearranged) + H + 2 e⁻", "note": "CH2FCH2⁺ has 1 stretched or broken C–H bond (2.03 Å) and 1 new C–H contact at a bonding distance (1.11 Å). So this value isn't comparable with an intact ion's.", "ωB97M-V": 11.94, "PBE0-D3(BJ)": 11.92, "r²SCAN-D4": 11.9, "B2GP-PLYP-D3(BJ)": 11.97, "CCSD(T)": 12.1}, {"member": "e⁻ + C2H5F → CH3CHF⁺ + H + 2 e⁻", "note": "It's within the check.", "ωB97M-V": 11.94, "PBE0-D3(BJ)": 11.92, "r²SCAN-D4": 11.9, "B2GP-PLYP-D3(BJ)": 11.97, "CCSD(T)": 12.1}, {"member": "e⁻ + C2H5Cl → CH2ClCH2⁺ (rearranged) + H + 2 e⁻", "note": "CH2ClCH2⁺ has 1 stretched or broken C–H bond (2.06 Å) and 1 new C–H contact at a bonding distance (1.10 Å). So this value isn't comparable with an intact ion's.", "ωB97M-V": 11.85, "PBE0-D3(BJ)": 11.81, "r²SCAN-D4": 11.77, "B2GP-PLYP-D3(BJ)": 11.84, "CCSD(T)": 11.98}, {"member": "e⁻ + C2H5Cl → CH3CHCl⁺ + H + 2 e⁻", "note": "It's within the check.", "ωB97M-V": 11.85, "PBE0-D3(BJ)": 11.81, "r²SCAN-D4": 11.77, "B2GP-PLYP-D3(BJ)": 11.84, "CCSD(T)": 11.98}, {"member": "e⁻ + C2H5Br → CH2BrCH2⁺ (rearranged) + H + 2 e⁻", "note": "CH2BrCH2⁺ has 1 new C–Br contact at a bonding distance (2.01 Å). So this value isn't comparable with an intact ion's.", "ωB97M-V": 11.79, "PBE0-D3(BJ)": 11.72, "r²SCAN-D4": 11.75, "B2GP-PLYP-D3(BJ)": 11.75, "CCSD(T)": 11.84}, {"member": "e⁻ + C2H5Br → CH3CHBr⁺ + H + 2 e⁻", "note": "It's within the check.", "ωB97M-V": 11.86, "PBE0-D3(BJ)": 11.8, "r²SCAN-D4": 11.76, "B2GP-PLYP-D3(BJ)": 11.83, "CCSD(T)": 11.97}, {"member": "e⁻ + C2H5I → CH2ICH2⁺ (rearranged) + H + 2 e⁻", "note": "CH2ICH2⁺ has 1 new C–I contact at a bonding distance (2.20 Å). So this value isn't comparable with an intact ion's.", "ωB97M-V": 11.39, "PBE0-D3(BJ)": 11.3, "r²SCAN-D4": 11.32, "B2GP-PLYP-D3(BJ)": 11.31, "CCSD(T)": 11.4}, {"member": "e⁻ + C2H5I → CH3CHI⁺ + H + 2 e⁻", "note": "It's within the check.", "ωB97M-V": 11.78, "PBE0-D3(BJ)": 11.69, "r²SCAN-D4": 11.64, "B2GP-PLYP-D3(BJ)": 11.68, "CCSD(T)": 11.8}], "agreement": {"margin": 0.05, "all methods": {"on_each_member's_sign": {"agree": 8, "disagree": 0}, "on_each_pair's_order": {"agree": 20, "disagree": 0, "too_close_to_tell": 8}}, "PBE0-D3(BJ) against ωB97M-V": {"on_each_member's_sign": {"agree": 8, "disagree": 0}, "on_each_pair's_order": {"agree": 23, "disagree": 0, "too_close_to_tell": 5}, "mean_difference": -0.0537, "mean_absolute_difference_as_percent_of_the_mean_size": 0.5, "mean_absolute_difference_in_changes_between_members_as_percent_of_their_mean_size": 19.5}, "r²SCAN-D4 against ωB97M-V": {"on_each_member's_sign": {"agree": 8, "disagree": 0}, "on_each_pair's_order": {"agree": 20, "disagree": 0, "too_close_to_tell": 8}, "mean_difference": -0.0737, "mean_absolute_difference_as_percent_of_the_mean_size": 0.6, "mean_absolute_difference_in_changes_between_members_as_percent_of_their_mean_size": 23.3}, "B2GP-PLYP-D3(BJ) against ωB97M-V": {"on_each_member's_sign": {"agree": 8, "disagree": 0}, "on_each_pair's_order": {"agree": 23, "disagree": 0, "too_close_to_tell": 5}, "mean_difference": -0.0262, "mean_absolute_difference_as_percent_of_the_mean_size": 0.3, "mean_absolute_difference_in_changes_between_members_as_percent_of_their_mean_size": 32.3}, "CCSD(T) against ωB97M-V": {"on_each_member's_sign": {"agree": 8, "disagree": 0}, "on_each_pair's_order": {"agree": 23, "disagree": 0, "too_close_to_tell": 5}, "mean_difference": 0.0963, "mean_absolute_difference_as_percent_of_the_mean_size": 0.8, "mean_absolute_difference_in_changes_between_members_as_percent_of_their_mean_size": 41.4}}}, {"quantity": "the threshold at 0 K of dissociative attachment, with the electron on what remains, in eV", "methods_and_checks": ["A threshold is the least energy that an electron has to bring for the parts at rest, with no barrier or resonance calculated, and a negative one means that the step gives out energy. Single points in PySCF, in a triple-zeta basis with diffuse functions (quadruple zeta for CCSD(T)), on ωB97X-D3(BJ) structures, with a shared spin–orbit shift and, unless the value is vertical, zero-point energy. A member may never have been made. Each ion has the lowest form that any start reached. Other isomers weren't searched for, and may lie lower. Thresholds of attachment aren't checked against measurements."], "members": [{"member": "e⁻ + C2H5F → CH2FCH2⁻ (as loosely held pieces) + H", "note": "CH2FCH2⁻ has 1 stretched or broken C–F bond (2.87 Å). Without the long bond, its pieces are C2H4 (Hirshfeld charge -0.24) and F (Hirshfeld charge -0.76). So this value isn't comparable with an intact ion's.", "ωB97M-V": 2.55, "PBE0-D3(BJ)": 2.62, "r²SCAN-D4": 2.58, "B2GP-PLYP-D3(BJ)": 2.44, "CCSD(T)": 2.47}, {"member": "e⁻ + C2H5F → CH3CHF⁻ + H", "ωB97M-V": 4.09, "PBE0-D3(BJ)": 4.14, "r²SCAN-D4": 4.08, "B2GP-PLYP-D3(BJ)": 4.14, "CCSD(T)": 4.12}, {"member": "e⁻ + C2H5Cl → CH2ClCH2⁻ (as loosely held pieces) + H", "note": "CH2ClCH2⁻ has 1 stretched or broken C–Cl bond (3.63 Å). Without the long bond, its pieces are C2H4 (Hirshfeld charge -0.13) and Cl (Hirshfeld charge -0.87). So this value isn't comparable with an intact ion's.", "ωB97M-V": 1.34, "PBE0-D3(BJ)": 1.45, "r²SCAN-D4": 1.38, "B2GP-PLYP-D3(BJ)": 1.29, "CCSD(T)": 1.3}, {"member": "e⁻ + C2H5Cl → CH3CHCl⁻ + H", "ωB97M-V": 3.59, "PBE0-D3(BJ)": 3.61, "r²SCAN-D4": 3.55, "B2GP-PLYP-D3(BJ)": 3.61, "CCSD(T)": 3.6}, {"member": "e⁻ + C2H5Br → CH2BrCH2⁻ (as loosely held pieces) + H", "note": "CH2BrCH2⁻ has 1 stretched or broken C–Br bond (3.84 Å). Without the long bond, its pieces are C2H4 (Hirshfeld charge -0.11) and Br (Hirshfeld charge -0.88). So this value isn't comparable with an intact ion's.", "ωB97M-V": 1.03, "PBE0-D3(BJ)": 1.13, "r²SCAN-D4": 1.07, "B2GP-PLYP-D3(BJ)": 0.99, "CCSD(T)": 0.99}, {"member": "e⁻ + C2H5Br → CH3CHBr⁻ + H", "ωB97M-V": 3.43, "PBE0-D3(BJ)": 3.45, "r²SCAN-D4": 3.39, "B2GP-PLYP-D3(BJ)": 3.45, "CCSD(T)": 3.42}, {"member": "e⁻ + C2H5I → CH2ICH2⁻ (as loosely held pieces) + H", "note": "CH2ICH2⁻ has 1 stretched or broken C–I bond (4.11 Å). Without the long bond, its pieces are C2H4 (Hirshfeld charge -0.10) and I (Hirshfeld charge -0.90). So this value isn't comparable with an intact ion's.", "ωB97M-V": 0.74, "PBE0-D3(BJ)": 0.85, "r²SCAN-D4": 0.79, "B2GP-PLYP-D3(BJ)": 0.74, "CCSD(T)": 0.72}, {"member": "e⁻ + C2H5I → CH3CHI⁻ + H", "ωB97M-V": 3.25, "PBE0-D3(BJ)": 3.25, "r²SCAN-D4": 3.2, "B2GP-PLYP-D3(BJ)": 3.27, "CCSD(T)": 3.24}], "agreement": {"margin": 0.05, "all methods": {"on_each_member's_sign": {"agree": 8, "disagree": 0}, "on_each_pair's_order": {"agree": 28, "disagree": 0}}, "PBE0-D3(BJ) against ωB97M-V": {"on_each_member's_sign": {"agree": 8, "disagree": 0}, "on_each_pair's_order": {"agree": 28, "disagree": 0}, "mean_difference": 0.06, "mean_absolute_difference_as_percent_of_the_mean_size": 2.4, "mean_absolute_difference_in_changes_between_members_as_percent_of_their_mean_size": 3.4}, "r²SCAN-D4 against ωB97M-V": {"on_each_member's_sign": {"agree": 8, "disagree": 0}, "on_each_pair's_order": {"agree": 28, "disagree": 0}, "mean_difference": 0.0025, "mean_absolute_difference_as_percent_of_the_mean_size": 1.5, "mean_absolute_difference_in_changes_between_members_as_percent_of_their_mean_size": 3.2}, "B2GP-PLYP-D3(BJ) against ωB97M-V": {"on_each_member's_sign": {"agree": 8, "disagree": 0}, "on_each_pair's_order": {"agree": 28, "disagree": 0}, "mean_difference": -0.0113, "mean_absolute_difference_as_percent_of_the_mean_size": 1.5, "mean_absolute_difference_in_changes_between_members_as_percent_of_their_mean_size": 3.9}, "CCSD(T) against ωB97M-V": {"on_each_member's_sign": {"agree": 8, "disagree": 0}, "on_each_pair's_order": {"agree": 28, "disagree": 0}, "mean_difference": -0.02, "mean_absolute_difference_as_percent_of_the_mean_size": 1.2, "mean_absolute_difference_in_changes_between_members_as_percent_of_their_mean_size": 2.6}}}]}